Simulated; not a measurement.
{"material": "amorphous Ta₅₀Ba₃₀Al₂₀ oxide", "nominal_atomic_percent": {"Al": 7.02, "Ba": 10.53, "O": 64.91, "Ta": 17.54}, "how_its_cells_were_made": "The learned potential PET-MAD-S 1.6 cooled 6 melts of about 98 atoms (starting temperature 4300 to 4500 K) at 95 to 99 K/ps, with its pressure corrected to DFT's, to 45% of their starting temperature, and then to 300 K in a few ps. VASP, in r²SCAN+rVV10 without spin, then relaxed each glass's atoms and volume at 0 K. Springs kept the hot anions from pairing. So fast a quench leaves more disorder than a real glass has, and the composition may really crystallise or unmix.", "cell": "Number 5 of 6. One cell's values scatter about the glass's.", "atoms_in_the_cell": {"Al": 6, "Ba": 11, "O": 65, "Ta": 18}, "structure": {"method": "A learned potential's quench, last relaxed in r²SCAN+rVV10 by our DFT code.", "cubic_cell_side_angstrom": 11.631, "positions_angstrom": {"Al": [[2.71, 1.93, 7.93], [4.35, 6.65, 6.44], [1.04, 2.44, 5.21], [4.13, 8.63, 1.42], [9.1, 7.76, 6.23], [2.45, 0.0, 10.12]], "Ba": [[1.57, 10.45, 2.7], [6.33, 8.76, 4.32], [11.31, 1.56, 0.09], [0.86, 6.0, 7.83], [6.04, 4.97, 2.11], [8.9, 2.42, 8.3], [5.6, 3.9, 9.23], [0.49, 10.72, 6.93], [5.24, 1.86, 5.53], [0.2, 6.06, 1.02], [6.86, 8.02, 8.54]], "O": [[9.14, 5.76, 0.87], [10.9, 5.76, 3.5], [2.79, 8.56, 0.24], [2.86, 10.04, 6.23], [8.52, 7.53, 10.84], [6.97, 0.48, 7.31], [1.84, 7.0, 10.26], [9.49, 9.93, 10.05], [4.47, 1.58, 8.11], [10.53, 6.16, 9.95], [5.05, 10.36, 8.02], [8.69, 0.38, 4.64], [5.12, 8.23, 6.53], [4.33, 3.53, 3.8], [1.27, 10.76, 11.18], [1.12, 7.77, 2.71], [3.68, 8.26, 3.05], [7.65, 6.78, 6.15], [9.73, 0.04, 7.4], [11.1, 0.49, 2.45], [1.28, 6.84, 5.04], [9.9, 3.54, 10.4], [2.57, 3.42, 8.92], [3.65, 3.45, 0.86], [10.55, 6.63, 5.87], [2.27, 1.59, 11.05], [6.83, 0.08, 0.76], [4.55, 7.76, 9.43], [7.98, 9.44, 6.47], [1.77, 0.66, 8.64], [2.96, 7.26, 7.36], [9.47, 7.92, 7.98], [9.1, 4.42, 6.3], [7.47, 3.83, 11.59], [6.06, 2.19, 1.68], [4.21, 11.61, 10.34], [5.9, 11.56, 3.72], [7.84, 5.22, 9.18], [6.86, 3.23, 7.09], [11.32, 8.42, 11.37], [0.94, 3.92, 11.45], [3.77, 5.11, 10.61], [8.3, 9.53, 0.95], [10.22, 7.97, 2.3], [4.64, 10.28, 1.54], [4.88, 7.21, 0.68], [5.46, 5.48, 7.1], [9.44, 8.45, 4.65], [4.03, 6.29, 4.78], [0.2, 8.64, 8.89], [7.29, 7.29, 2.39], [11.35, 1.25, 5.08], [6.79, 10.44, 9.9], [3.6, 1.19, 2.45], [2.47, 5.19, 2.6], [0.35, 3.97, 5.86], [6.8, 4.46, 4.5], [0.28, 9.43, 4.61], [2.39, 2.03, 6.22], [6.61, 1.6, 10.09], [2.54, 9.74, 9.13], [10.01, 3.25, 3.93], [8.91, 0.83, 11.08], [8.86, 1.96, 1.9], [1.44, 2.68, 3.52]], "Ta": [[8.98, 5.1, 10.64], [3.66, 9.14, 7.56], [11.18, 7.79, 4.14], [7.58, 2.01, 0.53], [8.7, 7.65, 1.3], [1.3, 8.95, 10.5], [8.31, 11.25, 6.38], [10.11, 8.1, 9.74], [10.03, 1.37, 3.65], [7.15, 4.89, 6.2], [5.54, 0.27, 9.11], [2.56, 3.42, 10.87], [10.5, 4.76, 5.03], [8.14, 10.72, 11.13], [3.69, 6.96, 10.8], [5.3, 0.34, 2.06], [3.04, 3.14, 2.65], [2.55, 6.76, 3.67]]}}, "density": {"method": "The volume that VASP's r²SCAN+rVV10 gave after the learned potential's quench.", "known_error": "It was 4% from the measured density (root mean square) in 45 oxide glasses and dense films.", "g_per_cm3": 6.3}, "thermal_conductivity": {"method": "Calculated by the harmonic theory of Allen and Feldman, in r²SCAN+rVV10 without spin, by our plane-wave PAW DFT code. That relaxed the cell's atoms again at its volume, to 0.003 eV/Å, and found its force constants by perturbation theory, at 500 eV and Γ. They were interpolated to 4×4×4 wavevectors, with the long-ranged forces of the Born charges. A mode's diffusivity sums its couplings to the others by the heat flux, and we gave that sum's delta function a Gaussian's standard deviation of 1 meV, which is four spacings of the lower half of the modes. The modes have Bose–Einstein statistics, and the structure is frozen at every temperature. Anharmonicity, the long free paths of sound waves, any electrons' heat and a film's interfaces are left out.", "known_error": "It usually reads low, and it failed its check on films. For about 55 bulk oxide glasses at room temperature, it gave a median 0.8 of the measured value, and 0.65 to 1.1 for eight in ten. About a quarter of those were measured as diffusivities, which we multiplied by our own heat capacities. For 19 oxide and nitride films the median was 0.8 too, but that range was 0.5 to 1.6, and it predicted the changes between one laboratory's films no better than assuming none. In–Zn and In–Ga–Zn oxides read 0.45 to 0.75, and no oxide of Hf or Zr could be checked. Other temperatures are nearly unchecked, and the cold values can be much lower still, as Si₃N₄'s was at 100 K.", "at_300_k_w_per_m_k": 0.544, "along_x_y_and_z_at_300_k_w_per_m_k": [0.522, 0.598, 0.511], "by_temperature_w_per_m_k": {"100 K": 0.314, "150 K": 0.402, "200 K": 0.465, "250 K": 0.51, "300 K": 0.544, "400 K": 0.587, "500 K": 0.612, "600 K": 0.628}}, "dielectric_response": {"method": "Perturbation theory in r²SCAN+rVV10 by our DFT code, on a shifted 2×2×2 mesh, with the ions' part from the harmonic modes at Γ. One soft mode can dominate that part in a cell.", "known_error": "These weren't themselves checked against measurements. In 356 oxide cells both constants were a median 2% above those of a method in VASP, whose static constant erred by about 25% against measured oxides. That one was 1.6 to 1.8 times too high for five of nine films with much La or Zr, and only 0.4 to 0.6 of the four highest measured constants, those of Nb₂O₅, SrTa₂O₆, LaLuO₃ and a bismuth borate.", "electronic_dielectric_constant": 3.5, "static_dielectric_constant": 17.5, "mean_born_charges_e": {"Al": 2.96, "Ba": 2.81, "O": -2.17, "Ta": 5.15}}, "run_times": ["r²SCAN+rVV10 relaxation, perturbation theory with a field and Allen–Feldman sums in our DFT code (100 atoms): 691 s on 16 vCPUs (AMD EPYC)."]}